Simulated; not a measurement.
{"formula": "La2Cu2Al", "space_group": "C2/c", "property": "pair of antisites", "of": {"defect": "Al and Cu on each other's sites", "charge": 0}, "method": {"name": "r²SCAN supercell, relaxed in a fixed cell", "program": "dft", "known_error": "It wasn't checked against measurement; in our tests larger cells changed it by up to 0.52 eV, and may change it by more where the two atoms aren't neighbours or leave their sites."}, "notes": ["Two nearby atoms of unlike elements, from among Al, Cu and La, were exchanged in a supercell of 60 atoms that repeats every 9.9 Å, and all atoms were relaxed in the fixed cell."], "values": {"energy_to_exchange_two_nearby_atoms_eV": 0.63}, "structure": {"cell": {"a": 9.94, "b": 5.732, "c": 8.211, "beta": 105.33}, "sites": [["La", "8f", 0.1476, 0.1557, 0.1508], ["Cu", "8f", 0.1365, 0.3627, 0.4975], ["Al", "4e", 0, 0.6449, 0.25]], "relaxed_in": "r²SCAN", "starting_structure": "a calculated one from the Alexandria database"}, "ground_state": {"method": "r²SCAN", "program": "dft", "energy_above_hull_meV_per_atom": 17, "magnetic_order": "none"}, "notes_on_the_results": {"notes": ["The cheapest pair that stays exchanged is Al–Cu (2.76 Å), whose exchange takes 0.63 eV.", "The mean distance to the atoms that were nearest to each site goes from 2.72 to 2.62 Å with Cu on Al's site (3 Cu and 1 Al) and from 2.67 to 2.69 Å with Al on Cu's site (2 Cu and 1 Al, which end at 2.52 to 2.83 Å). The only distance that shortens by 0.4 Å or more, to under 3.6 Å, is Al–Cu, from 3.15 to 2.70 Å.", "A learned potential (PET-OMat) gave DFT its first guesses, and found no other low minimum by pushing the atoms around this pair, leaving aside any in which it goes back. Also relaxed: Al–Cu (2.67 Å), 0.02 eV higher; Cu–La (3.21 Å), 0.61 eV higher; Cu–La (3.22 Å), 0.62 eV higher. Part of that comparison is only on the relaxation's coarser k-points. Cu–La (3.11 Å), Cu–La (3.02 Å) and Cu–La (3.01 Å) don't count, since on relaxing one of the two atoms goes back to its own site. Further pairs were relaxed only with that potential, which puts Al–La (3.38 Å), Al–La (3.47 Å), Al–La (3.43 Å) and Al–La (3.36 Å) higher, though it can misrank them.", "The remaining notes are on the crystal's structure and ground state.", "Another structure of this formula, one from Alexandria in space group Immm, lies 7 meV per atom below the crystal."]}, "run_times": {"this_property": ["The learned potential PET-OMat, relaxations of a supercell with an antisite pair (60 atoms, 11 defect positions): 52 s on 16 vCPUs (AMD EPYC).", "r²SCAN relaxation in a fixed cell, 8 runs (60 atoms, 12 k-points): from 64 s (4 steps) to 5.0 min (15 steps) on 16 vCPUs, summing to 24 min.", "r²SCAN single point, 17 runs: from 38 s (10 atoms, 720 k-points) to 9.0 min (60 atoms, 12 k-points, spin-polarised) on 16 vCPUs, summing to 63 min.", "r²SCAN single point (10 atoms, 72 k-points): 11 s on 4 vCPUs (Intel Xeon).", "Together these used 24 vCPU-hours.", "Its runs, timed or not, include those on the perfect crystal."]}}